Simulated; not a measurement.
{"formula": "LiOH·H2O", "space_group": "C2/m", "property": "electric field gradients and quadrupole couplings", "method": {"name": "r²SCAN+rVV10", "program": "dft", "known_error": "In our tests on 74 crystals, 83 quadrupole couplings of various elements lay typically 10% from the measured ones, and within 25% four times in five, though small ones can be far off."}, "notes": ["The gradients are for atoms at rest. Vzz is the tensor's principal value of largest size. A coupling is the size of eQVzz/h, for the isotope's tabulated quadrupole moment Q (Stone, IAEA, INDC(NDS)-0833, 2021). A site's number counts its element's sites in the structure's order.", "Our tests had no ²H. Where water or a CH₃, NH₃ or NH₄ group turns, a measured coupling is an average, and can be far smaller.", "The remaining notes are on the crystal's structure and ground state.", "The gap in r²SCAN+rVV10 is typically 20 to 30% too narrow, by our tests."], "caution": "Some of these results are doubtful; see the notes after them.", "structure": {"cell": {"a": 7.25, "b": 8.207, "c": 3.127, "beta": 109.19}, "sites": [["Li", "4g", 0, 0.1524, 0], ["O", "4h", 0, 0.2935, 0.5], ["O", "4i", 0.2158, 0, 0.0976], ["H", "4i", 0.2395, 0, 0.8108], ["H", "8j", 0.1127, 0.3687, 0.6457]], "relaxed_in": "r²SCAN+rVV10", "starting_structure": "a calculated one from the Materials Project"}, "values": {"sites": {"Li": {"Vzz_1e21_V_per_m2": 0.069, "asymmetry": 0.7, "Vzz_axis": "at 44° to its shortest bond (to O)", "isotope": "7Li", "quadrupole_coupling_size_MHz": 0.067, "highest_NQR_line_MHz": 0.036}, "O1": {"Vzz_1e21_V_per_m2": -11.2, "asymmetry": 0.84, "isotope": "17O", "quadrupole_coupling_size_MHz": 6.92, "highest_NQR_line_MHz": 1.88}, "O2": {"Vzz_1e21_V_per_m2": 12.8, "asymmetry": 0.0, "isotope": "17O", "quadrupole_coupling_size_MHz": 7.94, "highest_NQR_line_MHz": 2.38}, "H1": {"Vzz_1e21_V_per_m2": 4.31, "asymmetry": 0.01, "isotope": "2H", "quadrupole_coupling_size_MHz": 0.298, "highest_NQR_line_MHz": 0.224}, "H2": {"Vzz_1e21_V_per_m2": 2.49, "asymmetry": 0.13, "isotope": "2H", "quadrupole_coupling_size_MHz": 0.172, "highest_NQR_line_MHz": 0.135}}}, "ground_state": {"method": "r²SCAN+rVV10", "program": "dft", "energy_above_hull_meV_per_atom": 0, "magnetic_order": "none"}, "notes_on_the_results": {"notes": ["Where the asymmetry is near 1, Vzz's sign and axis say little.", "The remaining notes are on the crystal's structure and ground state.", "Learned potentials relaxed some other structures of this formula and put them higher, and DFT didn't calculate them, so one may still be lower."]}, "run_times": {"this_property": ["r²SCAN+rVV10 single point with electric field gradients (12 atoms, 432 k-points): 5 s on 16 vCPUs (AMD EPYC)."]}}